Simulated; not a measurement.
{"formula": "Al2O3", "space_group": "Pna2_1", "property": "second-order optical susceptibility", "method": {"name": "r²SCAN perturbation theory to third order, for the electrons at low frequency with the ions held", "program": "The DFT code for the response for the crystal's structure, with our own scripts for the figures over directions", "known_error": "In our tests on 17 crystals with gaps over 1.5 eV in r²SCAN, a main entry was typically 15% from the one measured with infrared light and at worst 3 times it, in NaNO₂, and small entries were far rougher."}, "notes": ["The response has local fields but no excitons, and keeps r²SCAN's own gap, which is about 6.0 eV on its k-mesh, though a mesh can miss the band edges.", "d is half of χ⁽²⁾, in Voigt's notation with x, y and z along a, b and c. Symmetry, and Kleinman's at low frequency, gives the entries that aren't listed, and all change sign in the inverted crystal.", "A powder's d is Kurtz and Perry's root mean square over orientations, which ignores phase matching. The largest d is a size, without its sign.", "Miller's ratio is the powder's d over the cube of the mean linear susceptibility.", "The remaining notes are on the crystal's structure and ground state.", "A real form can lie above another if it is made at high pressure or temperature. DFT can also misrank two forms, as r²SCAN puts rutile above anatase, and hcp Co above bcc.", "The gap in r²SCAN is typically 20 to 30% too narrow, by our tests."], "structure": {"cell": {"a": 4.837, "b": 8.312, "c": 8.937}, "sites": [["Al", "4a", 0.1732, 0.0305, 0], ["Al", "4a", 0.1837, 0.66, 0.0098], ["Al", "4a", 0.1861, 0.346, 0.7881], ["Al", "4a", 0.177, 0.3476, 0.2007], ["O", "4a", 0.0204, 0.8243, 0.1288], ["O", "4a", 0.0216, 0.4881, 0.6353], ["O", "4a", 0.0186, 0.1685, 0.1411], ["O", "4a", 0.1567, 0.6686, 0.3742], ["O", "4a", 0.157, 0.999, 0.4054], ["O", "4a", 0.1567, 0.3388, 0.3997]], "relaxed_in": "r²SCAN", "starting_structure": "a measured one from the Crystallography Open Database"}, "values": {"powder_d_pm_per_V": 0.1, "largest_d_with_pump_and_harmonic_polarised_alike_pm_per_V": 0.17, "light_polarised_for_that_d": "along c", "d_pm_per_V": {"d33": -0.17, "d32": 0.11, "d31": 0.09}, "refractive_indices_for_light_polarised": {"along a": 1.756, "along b": 1.751, "along c": 1.744}, "miller_ratio_pm_per_V": 0.011}, "measured": ["Measured on Al2O3 (sapphire, R-3c): refractive index 1.755 (at 1000 nm, in the basal plane).", "Measured on Al2O3 (sapphire, R-3c): refractive index 1.77 (single crystal, at 500 nm, along c).", "Measured on Al2O3 (sapphire, R-3c): refractive index 1.76 (single crystal, at 1000 nm, in the basal plane).", "Measured on Al2O3 (sapphire, R-3c): refractive index 1.76 (single crystal, along c, fast axis)."], "ground_state": {"method": "r²SCAN", "program": "dft", "energy_above_hull_meV_per_atom": 25, "magnetic_order": "none"}, "notes_on_the_results": {"notes": ["The structure was relaxed with older ones.", "The remaining notes are on the crystal's structure and ground state.", "The crystal lies 25 meV per atom above another structure of this formula, a measured one (COD 2300448) in space group R-3c."]}, "run_times": {"this_property": ["r²SCAN DFPT Raman tensors and χ⁽²⁾ with their ground state (40 atoms, 16 k-points, further k-points of its own for the field's response): 3.0 min on 16 vCPUs (Intel Xeon)."]}}